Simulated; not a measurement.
{"material": "amorphous SiO₂/largely crystalline HfO₂ with an oxide layer of 75% Ce and 25% Ac", "family": "dipole layers between amorphous silica and largely crystalline hafnia", "design": {"dopant": "Ac", "codopant": "Ce", "share": 75}, "added_cations_1e14_per_cm2": {"Ac": 1.81, "Ce": 5.44}, "method": "Learned potentials made this structure. NEP89 quenched the two films, and PET-MAD relaxed them, and then, with every mass set to 25 u, melted the middle of the stack at 5000 K, held it at 3200 K for 4.5 ps, cooled it to 1400 K in 9 ps and then to 100 K, and relaxed it. r²SCAN at 500 eV (PAW, Γ point, dipole correction) then relaxed it for up to 12 steps, towards 0.12 eV/Å. Atoms tagged 0 stayed where the potentials put them, and those tagged 2 moved as one body. The undoped stacks' and crystalline oxides' values were calculated beforehand in the DFT code, with the same PAW files. A threshold shift is the vacuum step of a blank, which is the same stack with a layer of HfO₂, less this stack's.", "check_against_measurements": "This method missed its check: for six elements, differences between mean shifts were 0.32 V off, where 0.25 was allowed and predicting no change gives 0.44. That supports a large change's direction, and not its size. The other quantities are unchecked. No measured shift was compared for Ac. No measured shift was compared for Ce.", "limits": "There is no silicon channel, gate metal or fixed charge, and the layer was put at the interface by hand. The potentials have no explicit long-range electrostatics. PET-MAD's energies favour large dipoles more than r²SCAN's do, so it probably exaggerates differences between layers. The slab's free faces can set its gap. The melt's height is fixed by an assumed volume for each oxide, which the added thickness mostly repeats.", "note": "This is one small glass. Its step scatters from glass to glass by 0.6 to 1.2 V, depending on the layer, so only the mean of many is a prediction. A state's shares are as the DFT code divides it among the atoms, and another division would give other shares.", "zero_of_the_shifts": "The blank only adds HfO₂ to HfO₂, which should shift nothing, yet its vacuum step lies 0.26 ± 0.05 V from that of the stack with no layer, for an unknown cause. So the zero of these shifts is unsure by about that much, and those from the blank were mostly more negative than the measured ones.", "threshold_shift_of_all_cells_V": {"mean": -0.595, "standard_error": 0.069, "cells": 121, "mean_from_the_stack_with_no_layer": -0.328}, "r2SCAN": {"vacuum_step_hafnia_less_silica_eV": -0.877, "slab_gap_eV": 1.491, "highest_filled_state_shares": {"O": 0.88, "Si": 0.01, "Hf": 0.02, "Ac": 0.01, "Ce": 0.08}, "lowest_empty_state_shares": {"O": 0.03, "Si": 0.0, "Hf": 0.0, "Ac": 0.0, "Ce": 0.96}, "threshold_shift_V": -0.8, "largest_force_left_eV_per_angstrom": 0.116, "dopants": {"Ac": {"effective_coordination_number": 6.51, "oxygen_bond_angstrom": 2.59, "share_of_its_oxygens_on_Si": 0.38, "share_of_its_oxygens_on_Hf": 0.54}, "Ce": {"effective_coordination_number": 5.1, "oxygen_bond_angstrom": 2.238, "share_of_its_oxygens_on_Si": 0.37, "share_of_its_oxygens_on_Hf": 0.56}}, "Si_O_Si_bridges": 41, "oxygens_on_one_Si": 14, "O_O_bonds": 0}, "structure_from_the_learned_potentials": {"cell_angstrom": [10.5, 10.5, 30.0], "elements": "O O O O Si O O Si Si Si O O Si O O O O Si Si O O O O O Si Si O Si O O O O O Si Si Si O Si Si Si Si O O O O O O Si O O O O O O O O O O Si Si Si O O Si O O Si O O O Si O O O Hf O O Hf O O O Hf O O Hf O Hf Hf O O O O Hf Hf Hf O O O Hf Hf O O O O O O O Hf Hf Hf Hf O O Hf Hf O O O O Hf O O Hf Hf O Hf O Hf O O O Hf O O O O O O Hf O O O O O Ac O O Ce O O O O Ce O Ce O Ce O Ce Ac O O Ce O O O O", "tags": "01001011111001110110111010011010100000000111001001101010000100000110111021211212122221222112111221122222221111111222111112112112121212122222121111111111111111111111111", "positions_angstrom": [[6.782, 2.084, 7.624], [8.923, 8.47, 10.87], [2.41, 1.189, 8.421], [6.141, 0.869, 5.384], [0.244, 5.704, 12.387], [6.708, 7.78, 6.653], [4.999, 7.375, 12.62], [10.338, 0.843, 11.675], [9.906, 4.908, 9.819], [5.114, 7.358, 14.297], [1.305, 5.284, 13.512], [4.824, 8.987, 5.505], [7.979, 6.825, 7.071], [6.367, 0.068, 16.976], [4.516, 6.049, 10.207], [0.608, 5.17, 10.882], [10.348, 5.186, 8.306], [2.389, 0.493, 9.894], [8.151, 7.388, 9.967], [9.706, 1.882, 8.027], [1.251, 1.03, 10.924], [8.696, 8.191, 13.659], [8.661, 5.881, 10.281], [5.014, 4.557, 7.821], [5.313, 9.585, 16.204], [10.426, 5.354, 6.691], [1.465, 5.712, 6.239], [9.848, 1.934, 14.418], [2.126, 9.429, 9.483], [2.702, 5.34, 8.517], [9.216, 3.491, 10.152], [10.083, 3.88, 6.134], [9.901, 2.054, 12.713], [9.359, 0.531, 8.861], [7.016, 2.098, 6.011], [4.957, 0.007, 6.113], [5.346, 5.989, 5.563], [6.513, 0.741, 8.481], [1.21, 9.049, 8.145], [5.143, 7.518, 6.172], [9.977, 2.309, 6.48], [6.601, 7.458, 10.418], [10.275, 9.946, 12.51], [8.528, 0.968, 14.654], [9.336, 6.486, 6.195], [7.905, 10.429, 8.5], [3.743, 0.9, 10.659], [2.366, 6.455, 7.39], [0.948, 1.643, 6.145], [5.917, 8.652, 14.989], [6.103, 1.386, 9.905], [7.331, 5.355, 7.26], [9.268, 5.11, 12.832], [8.602, 1.874, 5.671], [4.166, 3.437, 9.908], [1.222, 7.476, 7.935], [6.362, 3.542, 5.611], [3.753, 7.246, 7.036], [2.174, 0.802, 6.825], [5.603, 6.536, 11.334], [5.979, 4.816, 6.541], [10.334, 9.829, 8.42], [5.356, 10.391, 7.71], [4.13, 4.898, 9.138], [1.809, 9.721, 6.797], [0.261, 7.331, 12.316], [4.817, 2.118, 10.638], [3.577, 0.885, 6.005], [9.266, 0.827, 10.455], [5.467, 2.567, 12.04], [9.591, 8.45, 12.362], [8.545, 7.534, 8.391], [7.658, 5.463, 22.789], [9.236, 6.875, 20.913], [2.406, 6.582, 23.086], [2.496, 6.646, 20.9], [2.158, 4.41, 16.838], [9.408, 1.33, 23.087], [9.328, 1.633, 20.906], [7.656, 7.989, 22.597], [0.688, 1.935, 18.992], [4.156, 3.998, 24.186], [4.148, 2.742, 22.603], [5.907, 7.954, 24.549], [2.406, 1.333, 23.087], [9.779, 6.268, 15.854], [5.909, 6.58, 23.081], [4.156, 9.247, 24.184], [2.409, 5.148, 24.616], [2.199, 7.019, 17.763], [0.688, 1.188, 14.912], [0.654, 7.988, 22.6], [7.453, 7.945, 20.439], [2.157, 0.355, 19.383], [4.26, 2.764, 20.33], [5.91, 5.146, 24.609], [0.655, 2.739, 22.605], [4.478, 6.264, 18.923], [6.038, 0.202, 19.131], [5.908, 1.331, 23.086], [9.408, 2.703, 24.557], [2.404, 7.955, 24.555], [5.907, 10.395, 24.612], [2.408, 10.397, 24.613], [4.156, 0.216, 22.793], [7.656, 2.739, 22.601], [5.937, 4.009, 20.332], [9.236, 5.608, 19.248], [7.701, 2.964, 20.492], [2.72, 5.161, 18.614], [4.225, 7.639, 20.408], [1.928, 10.314, 17.442], [10.021, 7.387, 18.515], [0.657, 9.244, 24.184], [7.658, 9.243, 24.182], [9.408, 10.393, 24.614], [5.458, 2.249, 15.528], [4.141, 1.108, 18.989], [5.936, 6.742, 21.068], [9.392, 0.603, 19.088], [7.978, 9.675, 19.504], [7.658, 0.214, 22.795], [2.794, 8.668, 16.686], [6.072, 4.971, 18.45], [9.406, 7.952, 24.552], [0.706, 3.241, 20.527], [1.246, 8.245, 15.465], [7.659, 3.997, 24.182], [5.95, 1.465, 20.89], [9.406, 5.146, 24.611], [6.735, 4.447, 16.577], [0.658, 3.995, 24.188], [2.426, 1.577, 20.985], [5.906, 2.706, 24.554], [7.485, 1.662, 18.859], [0.658, 0.212, 22.794], [0.659, 5.461, 22.795], [2.406, 2.706, 24.559], [9.409, 6.58, 23.082], [4.148, 7.991, 22.599], [2.628, 3.99, 20.365], [4.156, 5.465, 22.794], [9.377, 4.184, 20.802], [5.664, 9.11, 20.255], [9.655, 9.359, 15.571], [4.731, 8.718, 17.467], [7.369, 6.617, 18.902], [0.822, 7.818, 20.018], [0.361, 9.925, 19.823], [0.679, 4.985, 19.221], [3.241, 3.453, 14.366], [9.468, 3.275, 15.272], [5.121, 3.831, 13.976], [9.232, 0.606, 17.161], [1.519, 5.993, 15.49], [7.312, 3.531, 13.868], [7.416, 2.136, 16.263], [3.923, 10.241, 15.644], [8.224, 5.377, 14.921], [2.725, 1.93, 16.087], [7.982, 4.117, 18.743], [2.845, 9.064, 19.898], [7.817, 3.563, 11.747], [6.316, 5.184, 11.871], [3.683, 7.26, 15.087], [6.014, 6.029, 14.553], [4.314, 3.749, 18.404]]}, "structure_after_r2SCAN": {"cell_angstrom": [10.5, 10.5, 30.0], "elements": "O O O O Si O O Si Si Si O O Si O O O O Si Si O O O O O Si Si O Si O O O O O Si Si Si O Si Si Si Si O O O O O O Si O O O O O O O O O O Si Si Si O O Si O O Si O O O Si O O O Hf O O Hf O O O Hf O O Hf O Hf Hf O O O O Hf Hf Hf O O O Hf Hf O O O O O O O Hf Hf Hf Hf O O Hf Hf O O O O Hf O O Hf Hf O Hf O Hf O O O Hf O O O O O O Hf O O O O O Ac O O Ce O O O O Ce O Ce O Ce O Ce Ac O O Ce O O O O", "tags": "01001011111001110110111010011010100000000111001001101010000100000110111021211212122221222112111221122222221111111222111112112112121212122222121111111111111111111111111", "positions_angstrom": [[6.782, 2.084, 7.624], [8.96, 8.422, 10.9], [2.41, 1.189, 8.421], [6.141, 0.869, 5.384], [0.466, 5.545, 12.229], [6.708, 7.78, 6.653], [5.144, 7.136, 12.608], [10.442, 0.711, 11.643], [9.953, 4.825, 9.792], [5.46, 7.069, 14.231], [1.565, 5.129, 13.302], [4.824, 8.987, 5.505], [7.979, 6.825, 7.071], [6.66, -0.203, 16.716], [4.537, 6.029, 10.201], [0.747, 4.912, 10.752], [10.348, 5.186, 8.306], [2.46, 0.447, 9.863], [8.227, 7.336, 9.97], [9.706, 1.882, 8.027], [1.331, 0.961, 10.895], [9.111, 7.874, 13.67], [8.818, 5.875, 10.301], [5.014, 4.557, 7.821], [5.62, 9.278, 16.015], [10.426, 5.354, 6.691], [1.465, 5.712, 6.239], [10.104, 1.807, 14.333], [2.179, 9.393, 9.449], [2.702, 5.34, 8.517], [9.183, 3.431, 10.03], [10.083, 3.88, 6.134], [10.077, 1.949, 12.653], [9.359, 0.531, 8.861], [7.016, 2.098, 6.011], [4.957, 0.007, 6.113], [5.346, 5.989, 5.563], [6.513, 0.741, 8.481], [1.21, 9.049, 8.145], [5.143, 7.518, 6.172], [9.977, 2.309, 6.48], [6.672, 7.363, 10.386], [10.447, 9.79, 12.458], [8.831, 0.788, 14.576], [9.336, 6.486, 6.195], [7.905, 10.429, 8.5], [3.815, 0.856, 10.62], [2.366, 6.455, 7.39], [0.948, 1.643, 6.145], [6.256, 8.382, 14.818], [6.154, 1.423, 9.907], [7.331, 5.355, 7.26], [9.497, 4.948, 12.707], [8.602, 1.874, 5.671], [4.177, 3.424, 9.902], [1.222, 7.476, 7.935], [6.362, 3.542, 5.611], [3.753, 7.246, 7.036], [2.174, 0.802, 6.825], [5.716, 6.383, 11.27], [5.979, 4.816, 6.541], [10.334, 9.829, 8.42], [5.356, 10.391, 7.71], [4.13, 4.898, 9.138], [1.809, 9.721, 6.797], [0.471, 7.166, 12.006], [4.839, 2.119, 10.645], [3.577, 0.885, 6.005], [9.315, 0.768, 10.471], [5.463, 2.52, 12.067], [9.801, 8.255, 12.283], [8.545, 7.534, 8.391], [7.856, 4.778, 22.527], [9.424, 6.216, 20.656], [2.604, 5.897, 22.824], [2.735, 6.017, 20.614], [2.164, 3.831, 16.877], [9.606, 0.646, 22.825], [9.524, 0.988, 20.673], [7.854, 7.304, 22.335], [0.907, 1.34, 18.798], [4.354, 3.314, 23.924], [4.346, 2.057, 22.34], [6.105, 7.27, 24.286], [2.604, 0.648, 22.825], [10.224, 5.784, 15.752], [6.106, 5.896, 22.818], [4.354, 8.563, 23.921], [2.607, 4.463, 24.353], [2.432, 6.419, 17.589], [0.985, 1.089, 14.761], [0.852, 7.304, 22.337], [7.651, 7.309, 20.2], [2.306, -0.251, 19.11], [4.447, 2.099, 20.098], [6.108, 4.462, 24.347], [0.853, 2.054, 22.342], [4.696, 5.733, 18.66], [6.191, -0.476, 18.839], [6.106, 0.646, 22.823], [9.606, 2.019, 24.295], [2.602, 7.27, 24.293], [6.105, 9.71, 24.35], [2.606, 9.712, 24.351], [4.354, -0.469, 22.531], [7.854, 2.054, 22.339], [6.121, 3.373, 20.084], [9.406, 4.949, 18.976], [7.845, 2.318, 20.244], [2.905, 4.594, 18.537], [4.443, 7.072, 20.179], [2.061, 9.803, 17.139], [10.186, 6.761, 18.298], [0.855, 8.559, 23.922], [7.856, 8.558, 23.92], [9.606, 9.709, 24.352], [5.673, 1.888, 15.351], [4.302, 0.534, 18.682], [6.134, 6.096, 20.796], [9.547, -0.05, 18.911], [8.145, 8.992, 19.16], [7.856, -0.471, 22.533], [3.149, 8.141, 16.673], [6.228, 4.415, 18.225], [9.604, 7.267, 24.29], [0.87, 2.632, 20.314], [1.745, 7.719, 15.345], [7.857, 3.312, 23.92], [6.1, 0.81, 20.643], [9.604, 4.461, 24.349], [6.781, 4.061, 16.321], [0.856, 3.311, 23.926], [2.672, 0.867, 20.746], [6.104, 2.022, 24.291], [7.664, 1.014, 18.68], [0.856, -0.472, 22.532], [0.857, 4.776, 22.533], [2.604, 2.021, 24.297], [9.607, 5.895, 22.82], [4.346, 7.306, 22.337], [2.814, 3.325, 20.208], [4.354, 4.78, 22.532], [9.499, 3.534, 20.517], [5.884, 8.518, 20.12], [10.406, 9.282, 15.325], [5.213, 8.472, 17.414], [7.577, 5.979, 18.664], [0.996, 7.15, 19.759], [0.558, 9.286, 19.596], [0.873, 4.468, 19.166], [3.5, 3.659, 14.678], [9.698, 3.102, 15.218], [5.431, 3.663, 14.135], [9.501, 0.238, 17.009], [1.948, 5.432, 15.37], [7.59, 3.308, 13.713], [7.729, 1.785, 16.225], [4.168, 9.789, 15.549], [8.621, 5.214, 14.757], [3.156, 1.604, 16.108], [8.15, 3.441, 18.383], [3.079, 8.397, 19.345], [7.879, 3.344, 11.657], [6.468, 5.014, 11.68], [4.164, 6.82, 15.179], [6.467, 5.812, 14.372], [4.463, 3.173, 18.177]]}, "run_times": ["melt and quench of 2 cells with the learned potential PET-MAD, 64 runs (167 atoms): 2,176 to 5,663 s each on 4 vCPUs (AMD EPYC, Intel Xeon).", "r²SCAN relaxation, 126 runs (167 atoms): 623 to 8,731 s each on 16 vCPUs (AMD EPYC, Intel Xeon).", "HSE06 single point, 4 runs (167 atoms): 1,169 to 1,828 s each on 16 vCPUs (AMD EPYC, Intel Xeon).", "r²SCAN relaxation, with no result as it passed its time limit: 21,604 s on 16 vCPUs (Intel Xeon)."]}